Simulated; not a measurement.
{"formula": "Nd5Ir3", "space_group": "P4/ncc", "property": "orbital make-up of the electronic states", "method": {"name": "r²SCAN, with Löwdin's projections of the states", "program": "our DFT code", "known_error": "In our tests on 61 crystals, our DFT code and VASP agreed within 0.05 eV on a centre and 1 point on a share nine times in ten, but another choice of orbitals often changes a share by 10 to 60% of itself, and typically moves a centre by 0.1 eV, or by 0.3 for an early metal's d and 0.7 for a metal's p."}, "notes": ["Our DFT code projects the states on free atoms' orbitals, made orthogonal by Löwdin's method, and our own script averages over energy, so counts and shares are approximate.", "A shell's centre is the mean energy of the middle 80% of its filled states, over all its element's atoms, and its marks are the means around their 10% and 90% points. Its count includes its share of the bonds, so a formally empty shell has one too.", "Energies are from the Fermi level, and states are counted down to −12 eV, or −17 for Nd 5d. A shell may have gaps between its marks, so its centre is a mean and needn't be a level. Weight in a distant band can pull a mark far out, and the centre too.", "Densities of states are of both spins, and are converged to about 5%, except beside narrow peaks and in dips. Those at the Fermi level are averaged over about 0.1 eV, so beside a steep edge they take in its tail.", "The rest of the states lies in shells that aren't named, such as most elements' outer s, or in no orbital, as between the atoms. Most metals' empty p shells aren't projected on, so their neighbours' counts and shares take in part of that weight.", "The d shell of Nd is wide enough to take in part of the neighbours' states, so its weight in the filled states and at the Fermi level can be too high.", "These states are calculated without spin–orbit coupling, which would split Ir 5d.", "The remaining notes are on the crystal's structure and ground state.", "Nd is calculated as trivalent, with its 4f electrons held in the core, so their moment and levels are left out. Its PAW file is pslibrary's, regenerated with an added f projector that was set by agreement with VASP.", "The ground state's values with spin–orbit coupling are our DFT code's without it, plus the changes that VASP finds in r²SCAN, since our DFT code can't add it with our PAW files that hold 4f electrons in the core."], "structure": {"origin_choice": 2, "cell": {"a": 11.225, "c": 6.566}, "sites": [["Nd", "4b", 0.75, 0.25, 0], ["Nd", "16g", 0.0427, 0.1592, 0.1119], ["Ir", "4c", 0.25, 0.25, 0.3731], ["Ir", "8f", 0.0965, 0.9035, 0.25]], "relaxed_in": "r²SCAN", "starting_structure": "a calculated one from the Materials Project"}, "values": {"filled_shells": {"Nd 5d": {"electrons_per_atom": 2.2, "centre_eV": -2.32, "lower_mark_eV": -3.9, "upper_mark_eV": -0.4}, "Ir 5d": {"electrons_per_atom": 8.1, "centre_eV": -2.52, "lower_mark_eV": -3.3, "upper_mark_eV": -1.8}}, "states_at_the_fermi_level_per_eV_per_atom": 0.71, "mean_states_per_eV_per_atom_in_ranges_from_the_fermi_level": {"−1.5 to 0 eV": 0.53, "−0.3 to 0 eV": 0.56, "0 to 0.3 eV": 0.85, "0 to 1.5 eV": 0.88}, "shares_at_the_fermi_level_percent": {"Nd 5d": 72, "Ir 5d": 13, "the rest": 15}, "states_at_the_fermi_level_per_eV_per_atom_of_its_element": {"Nd 5d": 0.82, "Ir 5d": 0.25}}, "ground_state": {"method": "r²SCAN", "program": "our DFT code", "energy_above_hull_meV_per_atom": 0, "magnetic_order_without_4f_moments": "none"}, "notes_on_the_results": {"notes": ["Within 1.5 eV of the Fermi level the density of states, per eV and atom and averaged over about 0.1 eV, is highest (1.01) at the upper end of that range. Within 1.5 eV of the Fermi level it is lowest (0.11) at the lower end of that range."]}, "run_times": {"this_property": ["Our DFT code, r²SCAN single point with density of states (32 atoms, 96 k-points, 360-point k-mesh for the density of states): 3.0 min on 16 vCPUs (AMD EPYC)."]}}